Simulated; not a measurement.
{"formula": "Cs2LaNpSe4", "space_group": "P-3m1", "property": "relaxed structure and formation energy", "method": {"name": "r²SCAN+rVV10", "program": "dft", "known_error": "On compounds of Pa to Cm in our tests, with or without rVV10, it missed over 50 measured formation enthalpies by 0.07 to 0.08 eV per atom and 147 volumes by 2.2% on average."}, "notes": ["A learned potential took the relaxation's first steps, and DFT finished it. No distortion of lower symmetry was looked for, except any that an order of spins or orbitals brings, so the crystal may be unstable against one.", "The values with spin–orbit coupling rest on a further run, with no atom moved and the spins started along c. All the others leave it out. With Pa to Cm we haven't tested the coupling's effect on the formation energy against measurement, and it can differ much between functionals and between programs.", "The hull is built from a list of measured and predicted phases of these elements, in the same method. Most of those were relaxed by a learned potential and then loosely by DFT, which in a few left the potential's cell as it was.", "In our tests the cohesive energies of Th to Cm missed by up to 1 eV per atom.", "A label such as Se1 counts that element's sites, in the structure's order.", "The formation energy is relative to bcc Cs, double hcp La, α-Np and trigonal Se.", "Our list of phases has no other structure of this formula, so none was compared.", "A partly filled 5f shell has several states in r²SCAN, and a calculation can end in one that is up to 0.1 eV per atom above the lowest, with another gap and another ranking of the magnetic orders.", "The moments on neptunium are the spins alone, without the orbital moment, which opposes the spin and is usually as large or larger. The real moments on neptunium, and their order, may be quite different, or they may vanish.", "Neptunium has no stable isotope, so this crystal is radioactive.", "With spin–orbit coupling a gap in r²SCAN+rVV10 is usually too narrow, so it needn't be nearer the real one than the gap without.", "r²SCAN+rVV10 can choose the wrong magnetic order, or give one to a crystal that really has none."], "caution": "Some of these results are doubtful; see the notes after them.", "values": {"formation_energy_eV_per_atom": -1.948, "energy_above_hull_meV_per_atom": 1, "cohesive_energy_eV_per_atom": 4.64, "band_gap_eV": 0.56, "gap_is_direct": false, "least_direct_gap_eV": 0.89, "density_g_per_cm3": 5.71, "volume_Å3_per_atom": 34.79, "magnetic_order": "ferromagnetic", "kind_of_order_is_decided_in_this_method": false, "net_moment_μB_per_formula_unit": 4.0, "formation_energy_with_spin_orbit_eV_per_atom": -1.923, "band_gap_with_spin_orbit_eV": 0.4, "dimensions_of_bonding": 3, "is_polar": false, "nearest_neighbours_Å": {"Np–Se": 2.98, "La–Se": 3.02, "Cs–Se": 3.6}, "neighbours": {"Cs": "6 Se (3 at 3.60 and 3 at 3.61 Å) [CsSe₆ trigonal prism]", "La": "6 Se at 3.02 Å [LaSe₆ octahedron, angles 87 to 93°]", "Np": "6 Se at 2.98 Å [NpSe₆ octahedron, angles 85 to 95°]", "Se1": "3 Np at 2.98 Å and 3 Cs at 3.61 Å", "Se2": "3 La at 3.02 Å and 3 Cs at 3.60 Å"}, "lowest_mixture_of_other_formulas": [{"formula": "CsLaSe2", "space_group": "R-3m", "share_of_atoms": 0.5, "formation_energy_eV_per_atom": -2.095, "structure_is_by_analogy": true}, {"formula": "CsNpSe2", "space_group": "P6_3/mmc", "share_of_atoms": 0.5, "formation_energy_eV_per_atom": -1.803, "structure_is_from": "Alexandria"}], "energy_above_that_mixture_meV_per_atom": 1}, "structure": {"cell": {"a": 4.4, "c": 16.599}, "sites": [["Cs", "2d", "1/3", "2/3", 0.2524], ["La", "1a", 0, 0, 0], ["Np", "1b", 0, 0, 0.5], ["Se", "2d", "1/3", "2/3", 0.5934], ["Se", "2d", "1/3", "2/3", 0.9015]], "relaxed_in": "r²SCAN+rVV10", "before_relaxation": {"source": "a calculated one from the Open Quantum Materials Database", "space_group": "P-3m1", "cell": {"a": 4.398, "c": 16.726}, "sites": [["Cs", "2d", "1/3", "2/3", 0.2526], ["La", "1a", 0, 0, 0], ["Np", "1b", 0, 0, 0.5], ["Se", "2d", "1/3", "2/3", 0.5905], ["Se", "2d", "1/3", "2/3", 0.9023]]}}, "notes_on_the_results": {"notes": ["Through its 6 Se, La shares edges with 6 La. Through its 6 Se, Np shares edges with 6 Np. That count leaves out Cs.", "The magnetic order is undecided, since the lowest states are too close to rank with confidence.", "The band gap is indirect, from Γ to M. Both edges of the gap belong to the majority spin. The least direct gap within one spin lies at M. r²SCAN puts the filled 5f levels of neptunium too high and the empty ones too low, so the real gap may be much wider than r²SCAN's."]}, "run_times": {"relaxation_and_ground_state": ["The learned potential PET-OMat, first guess at the structure, which DFT may not use (8 atoms): 9 s on 4 vCPUs (AMD EPYC).", "r²SCAN+rVV10 single point, 5 runs (spin-polarised): from 51 s (8 atoms, 72 k-points, light settings) to 72 s (8 atoms, 144 k-points, light settings) on 4 vCPUs (Intel Xeon), summing to 5.1 min.", "r²SCAN+rVV10 single point, 7 runs (spin-polarised): from 13 s (16 atoms, 36 k-points, light settings) to 2.3 min (32 atoms, 24 k-points, light settings) on 16 vCPUs, summing to 5.7 min.", "r²SCAN+rVV10 relaxation (8 atoms, 98 k-points, spin-polarised, 5 steps): 33 s on 16 vCPUs (AMD EPYC).", "r²SCAN+rVV10 single point with band energies, 2 runs (8 atoms, 288 k-points, spin-polarised): 24 s (bands at 11 k-points) and 51 s (bands at 69 k-points) on 16 vCPUs.", "r²SCAN+rVV10 single point with band energies (8 atoms, 72 k-points, bands at 12 k-points, spin-polarised): 78 s on 4 vCPUs (Intel Xeon).", "r²SCAN+rVV10+SOC single point with band energies, 2 runs (8 atoms, 72 k-points): 54 s (bands at 12 k-points) and 7.0 min (with a search for the band edges over many further k-points) on 16 vCPUs.", "Together these used 4.5 vCPU-hours."]}}